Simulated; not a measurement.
{"property": "core-level binding energies and their shifts (XPS)", "surface": "bare α-Al₂O₃(0001)", "species": "AsH3 (arsine), adsorbed whole. Its As is bonded to 1 Al of the surface.", "structure_from": "r²SCAN+rVV10 in our DFT code relaxed it, after a search with a learned potential. It's the lowest structure found in which the adsorbate stays whole, and its reactions, which may lead lower, weren't searched for. In that functional it lies at -0.79 eV from the clean slab and the free adsorbate.", "series": ["Core levels after adsorption of the hydrides of Ge, As, Se and Br on bare α-Al₂O₃(0001), changing the element", "Core levels after adsorption of the hydrides of group 15 on bare α-Al₂O₃(0001), changing the element", "Core levels after adsorption of the compounds MH3 on bare α-Al₂O₃(0001), changing the central atom M", "Core levels after adsorption of AsH3 on bare oxides, changing the oxide", "Core levels after adsorption of AsH3 on α-Al₂O₃(0001), changing how the surface is ended"], "slab": "The slab was cut from the bulk crystal, with 4 Al–O₃–Al layers, of which the lowest is held. Its back is bare and relaxed. Here its cell has 56 Al, 84 O, As and 3 H in all, on 1.37 nm², which makes 0.73 of the added species per nm².", "definition": "A binding energy is the energy that takes one electron out of that atom's core shell, with the other electrons relaxed and the nuclei held, as in the main line of an X-ray photoelectron spectrum (XPS). It counts from the clean face's vacuum level, with the substrate's own lines held where they are on the clean face, as spectra are aligned in practice. A measured spectrum counts from the sample's Fermi level, and so lies several eV lower, so it's the distances between the lines here, the substrate's included, that compare with one. A shift is this line less the other, so that a positive one is a higher binding energy. Its initial-state part is the change in the depth of the shell's Kohn–Sham level without a hole, and its final-state part is the rest, which is negative where the hole is better screened. Satellites, multiplets and vibrations are left out.", "method": "Plane-wave PAW DFT in VASP 6.6.1, in r²SCAN, HSE06 and PBEsol, all on that one structure, with a cutoff of 450 eV, real-space projectors, Gaussian smearing of 0.05 eV, the Γ point, and the Coulomb kernel cut off across the vacuum. The PAW files are Al_GW, O, As_GW and H. Each energy is the difference of two self-consistent total energies, with and without the hole (ΔSCF). The hole is spherical and has no spin, and the rest of the core is frozen. The runs have no spin. The electron leaves the slab. Our own classical correction turns the thin slab, with a hole in every cell, into a thick solid with one hole. It treats the hole as a charge in a layered dielectric (after Komsa and Pasquarello, Phys. Rev. Lett. 110, 095505, 2013), whose permittivity is the slab's own answer to a field in r²SCAN. With a hole the bands' fillings are held, with few or no empty bands, so VASP's warnings of too few bands and of their order are expected. The energy is minimised until a step gains under 3 meV, or for at most 16 steps (twice, if those still gain over 30), in PBEsol from the ground state's orbitals, and then in each other functional from the last one's. That aims at the state which grows out of the ground state, though where the hole pulls an empty level down, electrons can drift into it. Charges are Bader's, from critic2, and count the hole's own. They're only a rough guide to a shift, since a hole makes its atom's basin swell, and the border between two atoms of one element moves easily. So a species' gain of Bader electrons overstates what the hole draws from the slab, most of all where its atom is bonded to the surface. A bond here is a distance within about 0.4 Å of the sum of two covalent radii.", "scale": "The calculation gives only differences, so each functional is made to match one measured line of each element, which no shift depends on: As 3d5/2 at 41.7 eV from the Fermi level in arsenic (as given by the X-Ray Data Booklet), with HSE06 made to match r²SCAN on AsH3 gas instead; Al 2p3/2 at 72.7 eV from the Fermi level in aluminium (as given by Preobrajenski et al., 2021), with HSE06 made to match r²SCAN on AlCl3 gas instead; O 1s at 539.9 eV in H2O gas (as given by Ozaki et al., 2016). ", "known_errors": "Our lab check was on OH, water and small molecules on oxides, half of them on TiO₂. r²SCAN missed 14 measured shifts between two lines of one element in one sample by 0.30 eV on average, or 11% of their mean size (HSE06 by 0.31 eV and PBEsol by 0.29 eV), and by 1.1 at most, and had the right sign in 14 of the 14 of 0.2 eV or more. It missed 4 distances between lines of unlike elements by 0.34 eV on average, or 0.16% (HSE06 by 0.26 eV and PBEsol by 0.53 eV), and by 0.5 at most. That met our own marks. It had no case like this one, with such a species on this sort of substrate, so these values' errors may be larger. The scale of As and Al is set in a metallic crystal, and carries over to other materials less well. On such scales r²SCAN's binding energies of gases were off from measurements by -0.1 to +0.1 eV for Sn, -1.2 to -0.3 eV for Ti, -1.1 to -0.3 eV for Cr, +0.3 to +0.4 eV for Fe and +0.2 to +0.9 eV for Co (at most 0.3%), and no other element was tested. A distance between such a line and another element's has that error too, and shifts between like compounds should be surer. On the molecules by which we chose the PAW files, r²SCAN's shifts differed on average from those of all-electron PySCF, whose whole core relaxes, by 0.07 eV for As (3%; 3 molecules; 0.03 eV in the final-state part alone), 0.15 eV for Al (6%; 6 molecules; 0.09 eV in the final-state part alone) and 0.03 eV for O (2%; 8 molecules; 0.05 eV in the final-state part alone). In tests on a few insulators and semiconductors, a line moved by 0.03 eV on average and 0.16 at most with the holes twice as far apart, at the same coverage (21 holes, in PBEsol); by 0.03 eV on average and 0.10 at most with a thicker slab (9 holes, in PBEsol); by 0.01 eV on average and 0.08 at most with a finer k-mesh (15 holes, in PBEsol); by 0.03 eV on average and 0.13 at most with a cutoff of 600 eV and exact projectors (9 holes, in r²SCAN). Between our thin slabs of one compound, the distance of the substrate's own lines from each other varies by up to about 0.4 eV (0.7 in SrTiO₃). No shift of a surface species from a free molecule was checked against measurements, and such a one also has the error of the face's vacuum level. The lines are for this coverage, and include the field of the species in the other cells. In three PBEsol tests outside metals, a quarter of the coverage moved a line by 0.14 to 0.37 eV, or 14 to 27% of the species' change to the vacuum level. A line also depends on its structure: bonds 0.02 Å shorter moved one molecule's Hf 4f by 0.22 eV.", "substrate": {"about": "Its own lines are of a hole on one atom near the clean slab's middle, which is only 3 Å under its outermost atoms, moved by their initial-state shifts to the mean of that element's atoms there.", "binding_energy_eV": {"Al 2p3/2": {"r²SCAN": 78.69, "HSE06": 78.57, "PBEsol": 78.47}, "O 1s": {"r²SCAN": 535.34, "HSE06": 535.24, "PBEsol": 535.46}}, "electronic_permittivity_in_the_slab's_middle_in_r²SCAN": 3.2, "change_of_the_vacuum_level_from_the_clean_face's_in_r²SCAN_eV": -0.67}, "lines": [{"line": "As 3d5/2", "atom": "As1", "which_is": "As in AsH3, bonded to 3 H, and to Al of the surface", "atoms_like_it_with_itself": 1, "bond_lengths_ang": {"H": [1.5, 1.5, 1.5], "surface Al": [2.56]}, "height_over_the_clean_face's_outermost_heavy_atom_ang": 2.8, "binding_energy_eV": {"r²SCAN": 49.48, "HSE06": 49.54, "PBEsol": 49.35}, "shifts": [{"from": "free AsH3's As bonded to 3 H", "eV": {"r²SCAN": 0.54, "HSE06": 0.59, "PBEsol": 0.45}, "initial-state_part_in_r²SCAN_eV": 1.71, "final-state_part_in_r²SCAN_eV": -1.17}], "in_r²SCAN": {"bader_charge_without_and_with_the_hole_e": [0.62, 0.46], "species'_gain_of_bader_electrons_with_the_hole": 0.17, "correction_for_the_hole's_images_already_included_eV": 2.59}}, {"line": "Al 2p3/2", "atom": "Al2", "which_is": "surface Al bonded to 3 O, and to As of the species", "atoms_like_it_with_itself": 1, "bond_lengths_ang": {"O": [1.71, 1.71, 1.71], "species As": [2.56]}, "height_over_the_clean_face's_outermost_heavy_atom_ang": 0.2, "binding_energy_eV": {"r²SCAN": 78.5, "HSE06": 78.44, "PBEsol": 78.4}, "shifts": [{"from": "the substrate's own line", "eV": {"r²SCAN": -0.19, "HSE06": -0.14, "PBEsol": -0.07}, "initial-state_part_in_r²SCAN_eV": -0.41, "final-state_part_in_r²SCAN_eV": 0.22}], "in_r²SCAN": {"bader_charge_without_and_with_the_hole_e": [2.44, 2.79], "correction_for_the_hole's_images_already_included_eV": 2.28}}], "agreement_of_the_functionals": {"shifts_whose_sign_they_agree_on": 1, "shifts_whose_sign_they_disagree_on": 0, "other_shifts_within_0.1_eV_of_zero_in_one_or_more": 1, "their_mean_span": "0.13 eV, or 36% of the shifts' mean size"}, "clean_face's_top_atoms'_binding_energies_in_r²SCAN_eV": ["Al bonded to 3 O, 0.0 Å deep: 79.04", "Al bonded to 6 O, 1.0 Å deep: 78.19", "Al bonded to 6 O, 1.3 Å deep: 78.65"], "structure": {"about": "In Å, with z along the outward normal. The atoms with lines are numbered, and the rest of the species and the slab's nearest atoms follow.", "cell_ang": [[12.576, 0.0, 0.0], [-6.288, 10.891, 0.0], [0.0, 0.0, 21.0]], "atoms": ["As1 0.00 0.00 0.00", "Al2 -0.02 0.05 -2.56", "H -1.18 0.50 0.78", "H 0.16 -1.32 0.69", "H 1.06 0.75 0.74", "O 1.53 -0.54 -2.96", "O -0.30 1.68 -2.96", "O -1.31 -1.01 -2.96", "Al -1.81 2.11 -3.81", "Al 2.65 0.56 -3.81", "Al -0.92 -2.53 -3.81", "O -1.55 0.68 -5.11", "O 0.19 -1.59 -5.11", "O 1.28 1.05 -5.11", "O -2.94 1.01 -2.93", "O 0.59 -2.96 -2.93", "O 2.27 2.08 -2.93", "Al 0.87 2.62 -4.09", "Al -2.70 -0.47 -4.09", "Al 1.76 -2.02 -4.09", "Al -0.02 0.05 -5.96"]}, "run_times": ["the ground state of a slab in VASP, in PBEsol and then r²SCAN and then HSE06, with its answer to a field (144 atoms): 1,342 s on 16 vCPUs (AMD EPYC).", "a core hole of a slab in VASP, in PBEsol and then r²SCAN and then HSE06, 2 runs (144 atoms): 1,096 to 1,350 s each on 16 vCPUs (AMD EPYC, Intel Xeon)."]}